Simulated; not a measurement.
{"formula": "C14H7N3O6", "space_group": "P2/c", "property": "effective masses", "method": {"name": "r²SCAN+rVV10 without spin–orbit coupling or phonons, as the bare bands' conductivity masses, averaged over each edge's carriers at 300 K", "program": "The DFT code and BoltzTraP2 26.3.1"}, "notes": ["A carrier's mass is the harmonic mean over directions.", "The distance to the next band is the least at one k-point, among the states within 0.1 eV of the edge.", "Values are capped at 50 mₑ. A heavier mass is only rough, and the interpolation's noise can make it far too light.", "Coordinates of k are in the reciprocal axes of the conventional cell.", "The remaining notes are on the crystal's structure and ground state.", "In a crystal of molecules, the gap in r²SCAN+rVV10 was typically 35 to 45% narrower than by G₀W₀ in our tests."], "structure": {"cell": {"a": 5.013, "b": 12.492, "c": 10.428, "beta": 106.83}, "sites": [["C", "2e", 0, 0.0124, 0.25], ["C", "2e", 0, 0.7894, 0.25], ["C", "4g", 0.0823, 0.49, 0.2063], ["C", "4g", 0.0844, 0.3003, 0.2074], ["C", "4g", 0.1458, 0.1882, 0.181], ["C", "4g", 0.1692, 0.3944, 0.1617], ["C", "4g", 0.2281, 0.1529, 0.8238], ["C", "4g", 0.2354, 0.042, 0.8246], ["H", "2e", 0, 0.7031, 0.25], ["H", "4g", 0.1475, 0.435, 0.6724], ["H", "4g", 0.2989, 0.3939, 0.0946], ["H", "4g", 0.4183, -0.0016, 0.8811], ["O", "4g", 0.29, 0.1528, 0.1159], ["O", "4g", 0.3193, 0.1596, 0.5406], ["O", "4g", 0.4608, 0.3097, 0.9044], ["N", "2e", 0, 0.1254, 0.25], ["N", "4g", 0.4742, 0.2118, 0.9024]], "relaxed_in": "r²SCAN+rVV10", "starting_structure": "a measured one from the Crystallography Open Database"}, "values": {"electron_mass_mₑ": 3.1, "electron_masses_by_direction_mₑ": {"at 26° from the normal to the bc plane": 1.8, "at 4° from [10−1]": 2.5, "along b": "over 50"}, "electron_density_of_states_mass_mₑ": 3.0, "effective_density_of_conduction_states_at_300_K_per_cm3": 1.3e+20, "conduction_bottom_at": "zone-boundary point k = (0, 0.5, 0)", "distance_to_the_next_conduction_band_eV": 0.08, "hole_mass_mₑ": 3.5, "hole_masses_by_direction_mₑ": {"at 4° from a": 1.4, "at 4° from the normal to the ab plane": 7.9, "along b": "over 50"}, "hole_density_of_states_mass_mₑ": 5.1, "effective_density_of_valence_states_at_300_K_per_cm3": 2.9e+20, "valence_top_at": "zone-boundary point k = (0.5, 0.5, 0)", "distance_to_the_next_valence_band_eV": 0.0}, "ground_state": {"method": "r²SCAN+rVV10", "program": "dft", "energy_above_hull_meV_per_atom": 435, "magnetic_order": "none"}, "notes_on_the_results": {"notes": ["Electrons, whose edge lies at the zone-boundary point k = (0, 0.5, 0): 1.83 mₑ at 26° from the normal to the bc plane, 2.48 at 4° from [10−1] and 54 along b, with a harmonic mean of 3.10. Their density-of-states mass, with all bands and valleys, is 2.99 mₑ. At the edge's own wavevector, the next band lies 0.23 eV higher. Among the states within 0.1 eV of the edge, that vertical distance falls to about 0.08 eV.", "Holes, whose edge lies at the zone-boundary point k = (0.5, 0.5, 0): 1.38 mₑ at 4° from a, 7.88 at 4° from the normal to the ab plane and 270 along b, with a harmonic mean of 3.51. Their density-of-states mass, with all bands and valleys, is 5.11 mₑ. At the edge's own wavevector, the next band lies 0.15 eV lower. Among the states within 0.1 eV of the edge, that vertical distance falls to zero."], "on_the_method": {"known_error": "We have no test on crystals of molecules or on bands as narrow as its electrons' and holes', whose masses depend strongly on the functional, and whose real carriers often hop as small polarons."}}, "run_times": {"this_property": ["r²SCAN+rVV10 single point with band energies, 6 runs (60 atoms, 20 k-points): from 7 s (bands at 1 k-point) to 2.7 min (bands at 320 k-points) on 16 vCPUs, summing to 5.1 min.", "BoltzTraP2, band interpolation and Boltzmann transport (60 atoms, 8 bands, 485 irreducible k-points): 5 s on 4 vCPUs (Intel Xeon).", "Together these used 82 vCPU-minutes."]}}